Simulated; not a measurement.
{"formula": "MgRh3B", "space_group": "Amm2", "property": "plasma frequency and Fermi velocity", "method": {"name": "r²SCAN", "program": "The DFT code and BoltzTraP2 26.3.1", "known_error": "In our tests on 28 metals, its plasma frequencies missed the measured ones by 13% in the median and were mostly too high, most of all in the magnets Fe and FeSn, at 1.7 and 2.6 times the measured."}, "notes": ["BoltzTraP2 interpolated the bands from 480 irreducible k-points. The sums over the Fermi surface are at 300 K, without spin–orbit coupling. The plasma frequency is Drude's, unscreened. All electrons are taken to have one mean free path λ, which isn't calculated. Correlations that make electrons heavier are left out."], "values": {"plasma_frequency_eV": 5.19, "rms_fermi_velocity_1e5_m_per_s": 4.41, "resistivity_times_mean_free_path_1e-16_ohm_m2": 8.73, "lowest_plasma_frequency_eV": 4.5, "highest_plasma_frequency_eV": 6.12, "resistivity_times_mean_free_path_along_best_axis_1e-16_ohm_m2": 5.96, "resistivity_times_mean_free_path_along_worst_axis_1e-16_ohm_m2": 11.8}, "structure": {"cell": {"a": 2.887, "b": 5.599, "c": 8.177}, "sites": [["Mg", "2a", 0, 0, 0], ["Rh", "2a", 0, 0, 0.4646], ["Rh", "4e", 0.5, 0.2428, 0.237], ["B", "2a", 0, 0, 0.7055]], "relaxed_in": "r²SCAN", "starting_structure": "a calculated one from the Alexandria database"}, "ground_state": {"method": "r²SCAN", "program": "dft", "energy_above_hull_meV_per_atom": 61, "magnetic_order": "none"}, "notes_on_the_results": {"notes": ["The plasma frequency is 6.12 eV along a, 4.80 along b and 4.50 along c, with a root mean square of 5.19. On their own k-mesh, these sums have 0.70 states per eV and atom at the Fermi level.", "The resistivity times λ is 5.96 × 10⁻¹⁶ Ω m² along a, 11.0 along b and 11.8 along c, with a harmonic mean of 8.73."]}, "run_times": {"this_property": ["r²SCAN single point with band energies, 3 runs (5 atoms, 672 k-points): from 28 s (bands at 180 k-points) to 48 s (bands at 480 k-points) on 4 vCPUs (Intel Xeon), summing to 1.8 min.", "BoltzTraP2, band interpolation and Boltzmann transport, 2 runs (5 atoms): 13 s (6 bands, 180 irreducible k-points) and 16 s (7 bands, 480 irreducible k-points) on 4 vCPUs (AMD EPYC).", "Together these used 9.2 vCPU-minutes."]}}